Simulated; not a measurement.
{"series": "Responses to fields and strains: Hf0.5Zr0.5O2 with 2 X on cation sites, in a cell of 32 formula units, stress-free", "what_changes": "the element X", "about": "These values are gathered from the members' own records, and the series may have further members that aren't given here. A pair of members is compared in the methods that have both. The methods disagree on it if two put it in opposite orders, each by more than any stated margin, and it's otherwise too close to tell if one is within that margin. Signs are counted likewise. A percentage is null where the mean size is within the margin. Agreement between methods doesn't show that they're right.", "quantities": [{"quantity": "the polar phase's mean static permittivity", "methods_and_checks": ["DFT, for one domain at 0 K, from structures that the learned potential PET-MAD proposed. Each functional has its own relaxations. Against measurements, the static permittivity of stress-free cells in r²SCAN+rVV10 had errors of −31 to +145% (8 values) in HfO2 and its alloys and −11 to +27% (6 values) in ZrO2 and its alloys."], "members": [{"member": "Si", "note": "In HSE06 the polar cell lies 25% of the way from the pure phase to the tetragonal phase, so its piezoelectric constants can be far from an undistorted one's. In HSE06 the polar cell would deform if it were wholly free, so its permittivity is only that of a held cell.", "r²SCAN+rVV10": 25.0, "r²SCAN": 26.2, "PBEsol": 26.3, "LDA": 25.1}, {"member": "Ge", "r²SCAN+rVV10": 24.4, "r²SCAN": 25.7, "PBEsol": 25.5, "LDA": 23.7, "HSE06": 25.0}, {"member": "Ce", "r²SCAN+rVV10": 24.1, "r²SCAN": 24.9, "PBEsol": 25.5, "LDA": 24.0, "HSE06": 23.9}, {"member": "Ti", "r²SCAN": 26.3, "PBEsol": 26.6, "LDA": 24.6, "HSE06": 25.0}, {"member": "Sn", "r²SCAN+rVV10": 22.8, "r²SCAN": 23.7, "PBEsol": 24.1, "LDA": 22.5, "HSE06": 22.9}, {"member": "C", "r²SCAN+rVV10": 21.5, "r²SCAN": 22.2, "PBEsol": 22.7, "LDA": 21.4, "HSE06": 21.5}, {"member": "Te", "r²SCAN+rVV10": 23.9, "r²SCAN": 24.7, "PBEsol": 25.5, "LDA": 24.1, "HSE06": 23.5}]}, {"quantity": "the polar phase's e33, in C/m²", "methods_and_checks": ["DFT, for one domain at 0 K, from structures that the learned potential PET-MAD proposed. Each functional has its own relaxations. Signs are for an axis along the polarisation, as counted from the fluorite structure. This quantity wasn't checked against measurements in HfO2 or ZrO2."], "members": [{"member": "Si", "note": "In HSE06 the polar cell lies 25% of the way from the pure phase to the tetragonal phase, so its piezoelectric constants can be far from an undistorted one's. In HSE06 the polar cell would deform if it were wholly free.", "r²SCAN+rVV10": -1.78, "r²SCAN": -1.98, "PBEsol": -1.71, "LDA": -1.65}, {"member": "Ge", "r²SCAN+rVV10": -1.77, "r²SCAN": -1.75, "PBEsol": -1.65, "LDA": -1.75, "HSE06": -1.82}, {"member": "Ce", "r²SCAN+rVV10": -1.61, "r²SCAN": -1.44, "PBEsol": -1.52, "LDA": -1.71, "HSE06": -1.4}, {"member": "Ti", "r²SCAN+rVV10": -1.8, "r²SCAN": -1.84, "PBEsol": -1.67, "LDA": -1.69, "HSE06": -1.71}, {"member": "Sn", "r²SCAN+rVV10": -1.8, "r²SCAN": -1.81, "PBEsol": -1.68, "LDA": -1.76, "HSE06": -1.83}, {"member": "C", "r²SCAN+rVV10": -0.78, "r²SCAN": -0.69, "PBEsol": -0.73, "LDA": -0.87, "HSE06": -0.67}, {"member": "Te", "r²SCAN+rVV10": -1.11, "r²SCAN": -0.98, "PBEsol": -1.11, "LDA": -1.28, "HSE06": -0.96}], "agreement": {"margin": 0.015, "all methods": {"on_each_member's_sign": {"agree": 7, "disagree": 0}, "on_each_pair's_order": {"agree": 13, "disagree": 7, "too_close_to_tell": 1}}, "r²SCAN against r²SCAN+rVV10": {"on_each_member's_sign": {"agree": 7, "disagree": 0}, "on_each_pair's_order": {"agree": 17, "disagree": 2, "too_close_to_tell": 2}, "mean_difference": 0.0229, "mean_absolute_difference_as_percent_of_the_mean_size": 6.2, "mean_absolute_difference_in_changes_between_members_as_percent_of_their_mean_size": 33.6}, "PBEsol against r²SCAN+rVV10": {"on_each_member's_sign": {"agree": 7, "disagree": 0}, "on_each_pair's_order": {"agree": 17, "disagree": 2, "too_close_to_tell": 2}, "mean_difference": 0.0829, "mean_absolute_difference_as_percent_of_the_mean_size": 5.4, "mean_absolute_difference_in_changes_between_members_as_percent_of_their_mean_size": 12.6}, "LDA against r²SCAN+rVV10": {"on_each_member's_sign": {"agree": 7, "disagree": 0}, "on_each_pair's_order": {"agree": 15, "disagree": 3, "too_close_to_tell": 3}, "mean_difference": -0.00857, "mean_absolute_difference_as_percent_of_the_mean_size": 6.2, "mean_absolute_difference_in_changes_between_members_as_percent_of_their_mean_size": 31.5}, "HSE06 against r²SCAN+rVV10": {"on_each_member's_sign": {"agree": 6, "disagree": 0}, "on_each_pair's_order": {"agree": 12, "disagree": 1, "too_close_to_tell": 2}, "mean_difference": 0.08, "mean_absolute_difference_as_percent_of_the_mean_size": 7.2, "mean_absolute_difference_in_changes_between_members_as_percent_of_their_mean_size": 25.4}}}, {"quantity": "the polar phase's d33 with its plane clamped, in pm/V", "methods_and_checks": ["DFT, for one domain at 0 K, from structures that the learned potential PET-MAD proposed. Each functional has its own relaxations. Signs are for an axis along the polarisation, as counted from the fluorite structure. This quantity wasn't checked against measurements in HfO2 or ZrO2."], "members": [{"member": "Si", "note": "In HSE06 the polar cell lies 25% of the way from the pure phase to the tetragonal phase, so its piezoelectric constants can be far from an undistorted one's. In HSE06 the polar cell would deform if it were wholly free. The polar phase's softest strain has a modulus of 27 GPa in r²SCAN+rVV10, 1 GPa in r²SCAN, 25 GPa in PBEsol and 20 GPa in LDA, so the constants d that involve it are uncertain.", "r²SCAN+rVV10": -4.98, "r²SCAN": -13.04, "PBEsol": -4.88, "LDA": -4.17}, {"member": "Ge", "note": "Its own record lists a doubt. The polar phase's softest strain has a modulus of 68 GPa in r²SCAN+rVV10, 55 GPa in r²SCAN, 66 GPa in PBEsol, 79 GPa in LDA and 48 GPa in HSE06, so the constants d that involve it are uncertain.", "r²SCAN+rVV10": -4.54, "r²SCAN": -4.55, "PBEsol": -4.41, "LDA": -4.48, "HSE06": -4.68}, {"member": "Ce", "r²SCAN+rVV10": -4.28, "r²SCAN": -3.78, "PBEsol": -4.15, "LDA": -4.54, "HSE06": -3.54}, {"member": "Ti", "r²SCAN+rVV10": -4.72, "r²SCAN": -4.92, "PBEsol": -4.56, "LDA": -4.41, "HSE06": -4.46}, {"member": "Sn", "r²SCAN+rVV10": -4.7, "r²SCAN": -4.77, "PBEsol": -4.56, "LDA": -4.6, "HSE06": -4.75}, {"member": "C", "r²SCAN+rVV10": -2.1, "r²SCAN": -1.89, "PBEsol": -2.05, "LDA": -2.31, "HSE06": -1.81}, {"member": "Te", "r²SCAN+rVV10": -2.99, "r²SCAN": -2.64, "PBEsol": -3.09, "LDA": -3.43, "HSE06": -2.53}], "agreement": {"margin": 0.05, "all methods": {"on_each_member's_sign": {"agree": 7, "disagree": 0}, "on_each_pair's_order": {"agree": 13, "disagree": 8}}, "r²SCAN against r²SCAN+rVV10": {"on_each_member's_sign": {"agree": 7, "disagree": 0}, "on_each_pair's_order": {"agree": 20, "disagree": 0, "too_close_to_tell": 1}, "mean_difference": -1.04, "mean_absolute_difference_as_percent_of_the_mean_size": 33.2, "mean_absolute_difference_in_changes_between_members_as_percent_of_their_mean_size": 216.1}, "PBEsol against r²SCAN+rVV10": {"on_each_member's_sign": {"agree": 7, "disagree": 0}, "on_each_pair's_order": {"agree": 20, "disagree": 0, "too_close_to_tell": 1}, "mean_difference": 0.0871, "mean_absolute_difference_as_percent_of_the_mean_size": 2.9, "mean_absolute_difference_in_changes_between_members_as_percent_of_their_mean_size": 7.9}, "LDA against r²SCAN+rVV10": {"on_each_member's_sign": {"agree": 7, "disagree": 0}, "on_each_pair's_order": {"agree": 13, "disagree": 7, "too_close_to_tell": 1}, "mean_difference": 0.0529, "mean_absolute_difference_as_percent_of_the_mean_size": 7.7, "mean_absolute_difference_in_changes_between_members_as_percent_of_their_mean_size": 41.5}, "HSE06 against r²SCAN+rVV10": {"on_each_member's_sign": {"agree": 6, "disagree": 0}, "on_each_pair's_order": {"agree": 13, "disagree": 1, "too_close_to_tell": 1}, "mean_difference": 0.26, "mean_absolute_difference_as_percent_of_the_mean_size": 8.3, "mean_absolute_difference_in_changes_between_members_as_percent_of_their_mean_size": 32.2}}}, {"quantity": "the tetragonal phase's mean static permittivity", "methods_and_checks": ["DFT, for one domain at 0 K, from structures that the learned potential PET-MAD proposed. Each functional has its own relaxations. Against measurements, the static permittivity of stress-free cells in r²SCAN+rVV10 had errors of −31 to +145% (8 values) in HfO2 and its alloys and −11 to +27% (6 values) in ZrO2 and its alloys."], "members": [{"member": "Si", "note": "In every method the tetragonal cell has distorted with the cell's own period, and only 60 to 77% of the Hf and Zr that could have eight bonds keep them. That can halve its permittivity. In r²SCAN+rVV10 the tetragonal cell would deform if it were wholly free, so its permittivity is only that of a held cell. The other methods weren't tested for that.", "PBEsol": 121.0, "LDA": 58.8, "HSE06": 60.8}, {"member": "Ge", "note": "In HSE06 the tetragonal cell has distorted with the cell's own period, and only 77% of the Hf and Zr that could have eight bonds keep them. That can halve its permittivity. The other methods are in a less distorted form. In r²SCAN+rVV10 the tetragonal cell would deform if it were wholly free, so its permittivity is only that of a held cell. The other methods weren't tested for that.", "PBEsol": 53.5, "LDA": 37.7, "HSE06": 67.3}, {"member": "Ce", "r²SCAN+rVV10": 58.6, "r²SCAN": 77.8, "PBEsol": 60.6, "LDA": 43.9, "HSE06": 63.7}, {"member": "Ti", "note": "In r²SCAN and HSE06 the tetragonal cell has distorted with the cell's own period, and only 50 to 63% of the Hf and Zr that could have eight bonds keep them. That can halve its permittivity. The other methods are in a less distorted form. In r²SCAN+rVV10 the tetragonal cell would deform if it were wholly free, so its permittivity is only that of a held cell. The other methods weren't tested for that.", "PBEsol": 60.9, "LDA": 50.1, "HSE06": 47.1}, {"member": "Sn", "note": "In r²SCAN and HSE06 the tetragonal cell has distorted with the cell's own period, and only 57 to 60% of the Hf and Zr that could have eight bonds keep them. That can halve its permittivity. The other methods are in a less distorted form.", "r²SCAN+rVV10": 72.1, "r²SCAN": 38.3, "PBEsol": 69.7, "LDA": 52.5, "HSE06": 33.9}, {"member": "C", "note": "In every method the tetragonal cell has distorted with the cell's own period, and only 27 to 37% of the Hf and Zr that could have eight bonds keep them. That can halve its permittivity.", "r²SCAN+rVV10": 28.3, "r²SCAN": 28.6, "PBEsol": 29.0, "LDA": 27.1, "HSE06": 27.1}, {"member": "Te", "note": "No value in r²SCAN+rVV10. It relaxed to a structure nearer to the polar phase."}]}, {"quantity": "the monoclinic phase's mean static permittivity", "methods_and_checks": ["DFT, for one domain at 0 K, from structures that the learned potential PET-MAD proposed. Each functional has its own relaxations. Against measurements, the static permittivity of stress-free cells in r²SCAN+rVV10 had errors of −31 to +145% (8 values) in HfO2 and its alloys and −11 to +27% (6 values) in ZrO2 and its alloys."], "members": [{"member": "Si", "r²SCAN+rVV10": 17.9, "r²SCAN": 18.2, "PBEsol": 18.8, "LDA": 18.2, "HSE06": 17.7}, {"member": "Ge", "r²SCAN+rVV10": 18.6, "r²SCAN": 19.1, "PBEsol": 19.4, "LDA": 18.5, "HSE06": 18.5}, {"member": "Ce", "r²SCAN+rVV10": 19.4, "r²SCAN": 19.8, "PBEsol": 20.3, "LDA": 19.3, "HSE06": 18.9}, {"member": "Ti", "r²SCAN+rVV10": 19.7, "r²SCAN": 20.1, "PBEsol": 20.6, "LDA": 19.5, "HSE06": 19.6}, {"member": "Sn", "r²SCAN+rVV10": 18.3, "r²SCAN": 18.7, "PBEsol": 19.2, "LDA": 18.3, "HSE06": 18.2}, {"member": "C", "r²SCAN+rVV10": 17.2, "r²SCAN": 17.7, "PBEsol": 18.2, "LDA": 17.2, "HSE06": 17.1}, {"member": "Te", "r²SCAN+rVV10": 19.5, "r²SCAN": 19.9, "PBEsol": 20.7, "LDA": 19.8, "HSE06": 18.9}], "agreement": {"margin": 0.2, "all methods": {"on_each_member's_sign": {"agree": 7, "disagree": 0}, "on_each_pair's_order": {"agree": 16, "disagree": 1, "too_close_to_tell": 4}}, "r²SCAN against r²SCAN+rVV10": {"on_each_member's_sign": {"agree": 7, "disagree": 0}, "on_each_pair's_order": {"agree": 19, "disagree": 0, "too_close_to_tell": 2}, "mean_difference": 0.414, "mean_absolute_difference_as_percent_of_the_mean_size": 2.2, "mean_absolute_difference_in_changes_between_members_as_percent_of_their_mean_size": 6.8}, "PBEsol against r²SCAN+rVV10": {"on_each_member's_sign": {"agree": 7, "disagree": 0}, "on_each_pair's_order": {"agree": 18, "disagree": 0, "too_close_to_tell": 3}, "mean_difference": 0.943, "mean_absolute_difference_as_percent_of_the_mean_size": 5.1, "mean_absolute_difference_in_changes_between_members_as_percent_of_their_mean_size": 11.9}, "LDA against r²SCAN+rVV10": {"on_each_member's_sign": {"agree": 7, "disagree": 0}, "on_each_pair's_order": {"agree": 16, "disagree": 0, "too_close_to_tell": 5}, "mean_difference": 0.0286, "mean_absolute_difference_as_percent_of_the_mean_size": 0.8, "mean_absolute_difference_in_changes_between_members_as_percent_of_their_mean_size": 20.3}, "HSE06 against r²SCAN+rVV10": {"on_each_member's_sign": {"agree": 7, "disagree": 0}, "on_each_pair's_order": {"agree": 19, "disagree": 0, "too_close_to_tell": 2}, "mean_difference": -0.243, "mean_absolute_difference_as_percent_of_the_mean_size": 1.3, "mean_absolute_difference_in_changes_between_members_as_percent_of_their_mean_size": 20.3}}}]}